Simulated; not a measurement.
{"formula": "Bi3AuO6", "space_group": "P2/m", "property": "lattice thermal conductivity", "of": {"temperature_K": 300}, "method": {"name": "harmonic phonons by finite displacements in r²SCAN", "program": "Our DFT code for the forces and phonopy 4.13 for the interpolation, with our own scripts for the force constants and sums", "known_error": "In our tests of r²SCAN, 11 of 136 crystals with a measured structure had an imaginary mode, and in 7 crystals whose lowest mode was at 20i to 73i cm⁻¹, VASP's lay within 9 cm⁻¹ of it."}, "notes": ["Wavevectors q are in the reciprocal axes of the conventional cell.", "The vibrations are calculated without spin–orbit coupling, which can shift them with such heavy atoms.", "The remaining notes are on the crystal's structure and ground state.", "In our tests on compounds of Rh, Ir, Pd, Pt or Au with oxygen or a halogen, the gap in r²SCAN was typically 30 to 50% narrower than HSE06's, which may itself be too wide."], "caution": "Some of these results are doubtful; see the notes after them.", "structure": {"cell": {"a": 3.981, "b": 5.66, "c": 6.98, "beta": 100.2}, "sites": [["Bi", "1a", 0, 0, 0], ["Bi", "2n", 0.3904, 0.5, 0.7389], ["Au", "1c", 0, 0, 0.5], ["O", "2j", 0.5, 0.2674, 0], ["O", "4o", 0.0679, 0.2424, 0.3016]], "relaxed_in": "r²SCAN", "starting_structure": "a calculated one, made by putting other elements into a structure from the Materials Project or the Crystallography Open Database and relaxing it with the learned potential PET-OMat"}, "values": {"conductivity_W_per_m_K": null}, "ground_state": {"method": "r²SCAN", "program": "our DFT code", "energy_above_hull_meV_per_atom": 24, "magnetic_order": "none"}, "notes_on_the_results": {"notes": ["No conductivity was calculated, since the Boltzmann equation needs every phonon to be real.", "There are imaginary modes at 4 of the 8 wavevectors that were calculated. The lowest calculated mode is 89i cm⁻¹ at q = (1/2, 0, 0). It has 44% of its kinetic energy on O, 44% on Bi and 12% on Au. O moves furthest. So the crystal would distort at 0 K, unless zero-point motion prevents it. Heat can make such a structure stable, which harmonic phonons can't show.", "The remaining notes are on the crystal's structure and ground state.", "The crystal's relaxation began in space group P-1 with 10 atoms in the primitive cell, and ended within 0.03 Å of the higher symmetry of space group P2/m."]}, "run_times": {"this_property": ["Our DFT code, r²SCAN single point, 23 runs (10 atoms, 192 k-points): 18 to 38 s each on 4 vCPUs (AMD EPYC), summing to 12 min.", "Our DFT code, r²SCAN single point, 64 runs (20 atoms, 96 k-points): 16 to 25 s each on 16 vCPUs (AMD EPYC), summing to 21 min.", "Our DFT code, r²SCAN DFPT permittivity and Born charges with their ground state (10 atoms, 144 k-points, further k-points of its own for the field's response): 35 s on 16 vCPUs (AMD EPYC).", "phonopy, phonon spectrum and thermal properties from given force constants (10 atoms): 3 s on 4 vCPUs (AMD EPYC).", "phonopy, phonon density of states from given force constants (10 atoms): 2 s on 4 vCPUs (AMD EPYC).", "Together these used 6.5 vCPU-hours."]}}